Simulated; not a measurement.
{"formula": "Ga", "space_group": "Cmce", "property": "core-level binding energy in X-ray photoemission", "of": {"line": "Ga 2p3/2"}, "method": {"name": "HSE06 without the valence electrons' spin–orbit coupling, with a core electron lifted to the Fermi level on one atom in a supercell of 32 atoms, and the valence electrons relaxed (ΔSCF)", "program": "dft", "known_error": "In our tests without moments, this calculation in HSE06 put 15 measured lines of elements past Ti too low by 0.4 to 2.8 eV, so only differences between one element's crystals should be set against measurements."}, "notes": ["The energies are the calculation's own, with no measured line to set their scale. In the supercell, the DFT code's search for a lower state of the electrons was off. Satellites, vibrations and surfaces are left out."], "values": {"binding_energy_from_the_fermi_level_eV": 1113.71, "counted_from": "the Fermi level"}, "structure": {"cell": {"a": 4.463, "b": 7.597, "c": 4.529}, "sites": [["Ga", "8f", 0, 0.1558, 0.0848]], "relaxed_in": "r²SCAN", "starting_structure": "a measured one from the Crystallography Open Database"}, "ground_state": {"method": "r²SCAN", "program": "dft", "energy_above_hull_meV_per_atom": 0, "magnetic_order": "none"}, "notes_on_the_results": {"notes": ["The same calculation in plain r²SCAN gives 1119.09 eV. Part of that difference is the core's own, and alike in all of the element's crystals.", "The energies include +0.07 eV, by which a finer search of the k-points moves their zero in the ground state's own functional."]}, "run_times": {"this_property": ["HSE06 single point (4 atoms, 288 k-points): 8 s on 16 vCPUs (AMD EPYC).", "HSE06 ΔSCF core-level binding energy from a ground state and a spin-polarised core-hole run (32 atoms, 36 k-points): 37 min on 32 vCPUs (AMD EPYC).", "r²SCAN single point (4 atoms, 288 k-points): 4 s on 4 vCPUs (AMD EPYC).", "r²SCAN ΔSCF core-level binding energy from a ground state and a spin-polarised core-hole run (32 atoms, 36 k-points): 1.7 min on 16 vCPUs (AMD EPYC).", "Together these used 20 vCPU-hours."]}}